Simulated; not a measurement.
{"formula": "BaPd2Ag10", "space_group": "Fmmm", "property": "Bader charges", "method": {"name": "r²SCAN, with Bader's analysis of the density", "program": "our DFT code", "known_error": "In our tests on over 100 crystals, our DFT code's and VASP's mean charges of an element differed by 0.01 e in the median, and by about 0.3 e at most, in perchlorates, where our DFT code's match a calculation with all the electrons."}, "notes": ["Sites are numbered by element in the order of the structure's list, and are given only where an element's atoms differ by 0.05 e or more.", "A Bader charge is not an oxidation state: in a salt it's usually smaller, and in an alloy it also counts how the atoms share the space.", "Our own script averages the atoms' charges, and gives any maximum of the density on a bond between two like atoms of a non-metal or metalloid to those atoms.", "Electrons between the atoms, as in an electride, count as an atom's unless the density has a maximum there."], "structure": {"cell": {"a": 5.515, "b": 13.536, "c": 13.404}, "sites": [["Ba", "4a", 0, 0, 0], ["Pd", "8d", 0.25, 0, 0.25], ["Ag", "8e", 0.25, 0.25, 0], ["Ag", "16m", 0, 0.1132, 0.3852], ["Ag", "16m", 0, 0.1742, 0.1796]], "relaxed_in": "r²SCAN", "starting_structure": "a calculated one from the Alexandria database"}, "values": {"mean_charges_e": {"Ba": 1.32, "Pd": -0.33, "Ag": -0.07}, "charges_of_unlike_sites_e": {"Ag1": -0.12, "Ag2": -0.11, "Ag3": 0.0}, "mean_basin_volumes_Å3": {"Ba": 24.9, "Pd": 18.2, "Ag": 18.9}}, "ground_state": {"method": "r²SCAN", "program": "our DFT code", "energy_above_hull_meV_per_atom": 40, "magnetic_order": "none"}, "run_times": {"this_property": ["Our DFT code, r²SCAN single point with Bader charges (13 atoms, 360 k-points): 37 s on 16 vCPUs (Intel Xeon)."]}}